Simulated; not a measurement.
{"material": "Hf₃Si₂ on GaP(001)", "family": "semiconductors under one contact", "design": {"semiconductor": "GaP", "face": "(001)", "contact": "Hf3Si2"}, "name": "Hf₃Si₂ on GaP(001)", "semiconductor": "GaP", "semiconductor_face": "(001)", "contact": "Hf3Si2", "contact_structure": "U₃Si₂ type", "contact_space_group": "P4/mbm", "spin": "none, so any magnetic order is left out", "terminating_element": null, "segregated_element": null, "method": "Periodic cells of alternating semiconductor and contact, each with two interfaces and its own orientation of the contact, which takes the strain. The learned potential PET-MAD chose each cell's endings and arrangement. Our DFT code then relaxed all but the semiconductor's middle in r²SCAN (PAW, 480 eV). A barrier joins r²SCAN's Fermi level to the bulk's HSE06 band edges through the electrostatic potential in that middle, with spin–orbit coupling in the valence edge. It and the interface energy are means of the cell's two interfaces. The interface energy is against the bulk semiconductor and the strained contact, whose strain energy is the learned potential's, at the chemical potentials given, which are in the middle of any range that is left free, and against the pure element for any added atoms. That with no reservoir has each cell at the potentials that favour it least, of those that the two crystals allow. A relaxation has settled once its forces are under 0.12 eV/Å and the next step promises under 0.03 eV, or once they are under 0.35 eV/Å and two steps have gained under 0.03 eV.", "check_against_measurements": {"summary": "The calculated electron barriers were compared with 84 published values, for cleanly laid metals and a few silicides on 16 semiconductors, and their difference between two semiconductors under one contact was 0.42 eV off (root mean square), or 0.38 eV without two partly finished cases. Diamond, SiC, GaN and ZnO were then set aside, as their barriers had been 0.6 to 1.2 eV off in separate checks of changing the contact, and on the other eleven it was 0.30 eV off, against 0.58 eV for predicting none, with barriers that were 0.16 eV too low on average, and nearly 0.4 eV on ZnS, ZnTe and CdTe. The difference between two contacts on one III–V crystal was worse than predicting none, and so was that between two nitrides or other such compounds on Si or Ge. On Ge, counting a later comparison, six of the seven contacts that were calculated under 0.35 eV measure 0.49 to 0.60. The ordered alloys, InAs, GaSb, AlSb, AlP, BP, BAs, BeTe, CdSe, the polar faces of CdS, compound contacts on any of these but Si and Ge, hole barriers, interface energies and the effect of changing the face are unchecked.", "properties": {"electron barrier": {"bar": "missed, with an error in a change of 0.42 eV, against a bar of 0.40 and 1.50 for predicting no change, once two partly finished cases are counted", "least_change_taken_as_resolved": "0.45 eV"}}, "failed": {"a barrier's change between two contacts on one III–V crystal": "an error in a change of 0.22 eV, against a bar of 0.40 and 0.17 for predicting no change", "a barrier's change between two nitrides or other such compounds on Si or Ge": "an error in a change of 0.36 eV, against a bar of 0.40 and 0.26 for predicting no change"}}, "notes": ["every interface is clean and at 0 K; the search lets the outer 3 to 4 Å of each crystal mix, which for a reactive metal can take up most or all of the contact, as that may be only 11 Å thick", "the search is short and can miss the lowest arrangement, and the barriers have no image lowering or band bending", "the k-mesh is shifted to leave out the zone's centre, so states at a band's very edge aren't sampled; a negative barrier means that the Fermi level lies in the band, and its size is rough", "VASP supplied the band edges' small steps from the k-mesh to the true extrema, and the spin–orbit shift"], "caution": "Some of these results are doubtful; see the notes after them.", "electron_barrier_eV": 1.19, "hole_barrier_eV": 1.04, "hse06_band_gap_eV": 2.23, "interface_energy_J_per_m2": 0.41, "interface_energy_with_no_reservoir_J_per_m2": 1.27, "values_are": "means over the cells", "cells_without_a_result": 0, "barrier_standard_error_eV": 0.1, "barrier_standard_error_is": "from the 0.14 eV by which such a contact's cells usually scatter", "chemical_potentials_against_the_elements_eV": {"Ga": -0.53, "P": -0.53, "Hf": -0.7, "Si": -1.05}, "cells": [{"contact_face": "(210)", "contact_strains_percent": [5.3, -1.6], "area_angstrom2": 118.8, "formula": "Ga72Hf59P80Si32", "electron_barrier_eV": 1.22, "hole_barrier_eV": 1.01, "interface_energy_J_per_m2": 0.45, "k_mesh": [4, 2, 1], "largest_force_eV_per_angstrom": 0.067, "relaxation_settled": true, "thickest_mixed_layer_angstrom": 1.1, "contact_atoms": 91, "contact_atoms_over_3.6_angstrom_from_the_semiconductors": 59, "structure_from_the_learned_potential": {"lattice_angstrom": [[7.707, 0.0, 0.0], [0.0, 15.415, 0.0], [-3.572, -0.998, 40.321]], "species": ["Hf", "Hf", "Si", "Si", "Si", "Si", "Hf", "Hf", "Si", "Si", "Si", "Si", "Hf", "Hf", "Hf", "Hf", "Hf", "Hf", "Hf", "Hf", "Hf", "Hf", "P", "P", "P", "P", "P", "P", "P", "P", "Ga", "Ga", "Ga", "Ga", "Ga", "Ga", "Ga", "Ga", "P", "P", "P", "P", "P", "P", "P", "P", "Ga", "Ga", "Ga", "Ga", "Ga", "Ga", "Ga", "Ga", "P", "P", "P", "P", "P", "P", "P", "P", "Ga", "Ga", "Ga", "Ga", "Ga", "Ga", "Ga", "Ga", "P", "P", "P", "P", "P", "P", "P", "P", "Ga", "Ga", "Ga", "Ga", "Ga", "Ga", "Ga", "Ga", "P", "P", "P", "P", "P", "P", "P", "P", "Ga", "Ga", "Ga", "Ga", "Ga", "Ga", "Ga", "Ga", "P", "P", "P", "P", "P", "P", "P", "P", "Ga", "Ga", "Ga", "Ga", "Ga", "Ga", "Ga", "Ga", "P", "P", "P", "P", "P", "P", "P", "P", "Ga", "Ga", "Ga", "Ga", "Ga", "Ga", "Ga", "Ga", "P", "P", "P", "P", "P", "P", "P", "P", "Ga", "Ga", "Ga", "Ga", "Ga", "Ga", "Ga", "Ga", "P", "P", "P", "P", "P", "P", "P", "P", "Ga", "Ga", "Ga", "Ga", "Ga", "Ga", "Ga", "Hf", "P", "P", "P", "P", "P", "Ga", "P", "P", "P", "Hf", "Hf", "Hf", "Hf", "Hf", "Hf", "Hf", "Hf", "Hf", "Hf", "Si", "Si", "Si", "Si", "Hf", "Hf", "Si", "Si", "Si", "Si", "Hf", "Hf", "Hf", "Hf", "Hf", "Hf", "Hf", "Hf", "Hf", "Hf", "Si", "Si", "Si", "Si", "Hf", "Hf", "Si", "Si", "Si", "Si", "Hf", "Hf", "Hf", "Hf", "Hf", "Hf", "Hf", "Hf", "Hf", "Hf", "Si", "Si", "Si", "Si", "Hf", "Hf", "Si", "Si", "Si", "Si", "Hf", "Hf", "Hf", "Hf", "Hf", "Hf", "Hf", "Hf"], "cartesian_positions_angstrom": [[1.925, 11.294, -17.24], [5.779, 11.29, -17.24], [3.855, 13.137, -16.608], [-0.002, 13.137, -16.608], [0.012, 9.315, -16.594], [3.838, 9.315, -16.594], [3.838, 6.621, -16.249], [0.01, 6.622, -16.249], [3.852, 15.448, -15.866], [0.002, 15.448, -15.865], [3.849, 3.944, -15.864], [0.005, 3.945, -15.863], [5.778, 1.883, -15.056], [1.926, 1.896, -15.051], [5.779, 8.663, -14.812], [1.927, 13.745, -14.734], [5.78, 13.753, -14.731], [1.925, 8.65, -14.738], [3.861, 11.242, -14.687], [-0.008, 11.243, -14.688], [5.775, 5.149, -14.246], [1.924, 5.12, -14.207], [3.889, 7.022, -13.668], [7.668, 7.019, -13.667], [3.892, 3.234, -13.658], [7.661, 3.237, -13.658], [1.926, 11.372, -13.018], [5.781, 11.381, -13.0], [1.928, 0.189, -12.992], [5.782, 0.193, -12.976], [3.849, 0.084, -11.658], [0.007, 0.083, -11.658], [0.009, 11.546, -11.497], [3.848, 11.549, -11.497], [3.17, 7.67, -11.465], [0.682, 7.667, -11.467], [0.642, 3.88, -11.408], [3.206, 3.882, -11.403], [3.852, 13.542, -10.276], [0.003, 13.54, -10.277], [3.85, 9.587, -10.243], [0.006, 9.582, -10.243], [3.817, 1.949, -10.203], [0.038, 1.949, -10.201], [0.029, 5.792, -10.198], [3.83, 5.795, -10.198], [5.781, 1.992, -8.891], [1.928, 13.485, -8.886], [5.782, 13.497, -8.891], [5.782, 9.605, -8.873], [5.782, 5.797, -8.866], [1.928, 9.655, -8.842], [1.929, 1.882, -8.797], [1.93, 5.76, -8.776], [5.781, 0.019, -7.537], [5.781, 11.561, -7.529], [5.781, 3.877, -7.492], [1.927, 11.573, -7.502], [5.781, 7.711, -7.489], [1.927, 15.371, -7.474], [1.928, 7.722, -7.481], [1.927, 3.824, -7.455], [3.86, 11.563, -6.135], [3.869, -0.002, -6.134], [3.859, 3.855, -6.12], [3.854, 7.71, -6.122], [-0.004, 11.564, -6.135], [-0.012, -0.002, -6.134], [-0.003, 3.855, -6.12], [0.003, 7.71, -6.122], [3.854, 13.488, -4.769], [3.854, 1.927, -4.769], [3.854, 5.781, -4.769], [3.854, 9.634, -4.769], [0.0, 13.488, -4.769], [0.0, 1.927, -4.769], [0.0, 5.781, -4.769], [0.0, 9.634, -4.769], [5.781, 9.634, -3.406], [5.781, 13.488, -3.406], [5.781, 1.927, -3.406], [5.781, 5.781, -3.406], [1.927, 9.634, -3.406], [1.927, 13.488, -3.406], [1.927, 1.927, -3.406], [1.927, 5.781, -3.406], [5.781, 11.561, -2.044], [5.781, 0.0, -2.044], [5.781, 3.854, -2.044], [5.781, 7.708, -2.044], [1.927, 11.561, -2.044], [1.927, 0.0, -2.044], [1.927, 3.854, -2.044], [1.927, 7.708, -2.044], [0.0, 7.708, -0.681], [0.0, 11.561, -0.681], [0.0, 0.0, -0.681], [0.0, 3.854, -0.681], [3.854, 7.708, -0.681], [3.854, 11.561, -0.681], [3.854, 0.0, -0.681], [3.854, 3.854, -0.681], [0.0, 9.634, 0.681], [0.0, 13.488, 0.681], [0.0, 1.927, 0.681], [0.0, 5.781, 0.681], [3.854, 9.634, 0.681], [3.854, 13.488, 0.681], [3.854, 1.927, 0.681], [3.854, 5.781, 0.681], [1.927, 5.781, 2.044], [1.927, 9.634, 2.044], [1.927, 13.488, 2.044], [1.927, 1.927, 2.044], [5.781, 5.781, 2.044], [5.781, 9.634, 2.044], [5.781, 13.488, 2.044], [5.781, 1.927, 2.044], [1.927, 7.708, 3.406], [1.927, 11.561, 3.406], [1.927, 0.0, 3.406], [1.927, 3.854, 3.406], [5.781, 7.708, 3.406], [5.781, 11.561, 3.406], [5.781, 0.0, 3.406], [5.781, 3.854, 3.406], [3.854, 3.854, 4.769], [3.854, 7.708, 4.769], [3.854, 11.561, 4.769], [3.854, 0.0, 4.769], [7.708, 3.854, 4.769], [7.708, 7.708, 4.769], [7.708, 11.561, 4.769], [7.708, 0.0, 4.769], [3.903, 5.781, 6.126], [3.841, 9.642, 6.13], [3.834, 13.5, 6.129], [3.885, 1.897, 6.175], [7.76, 5.781, 6.122], [7.654, 9.645, 6.134], [7.652, 13.477, 6.155], [7.698, 1.928, 6.106], [1.89, 9.689, 7.44], [5.842, 5.763, 7.463], [1.984, 5.77, 7.471], [1.895, 1.888, 7.462], [1.909, 13.528, 7.48], [5.74, 9.737, 7.531], [5.848, 1.816, 7.555], [5.708, 13.502, 7.556], [5.816, 7.737, 8.797], [1.96, 7.745, 8.792], [5.909, 3.825, 8.818], [1.866, 11.565, 8.813], [2.044, 3.834, 8.813], [1.662, 0.023, 8.891], [5.558, 11.584, 9.015], [5.963, 15.333, 9.046], [3.762, 0.182, 9.81], [7.618, 12.307, 9.86], [3.887, 7.588, 10.091], [0.035, 7.582, 10.092], [3.995, 3.815, 10.138], [0.137, 3.774, 10.149], [3.528, 11.595, 10.557], [0.193, 14.801, 11.191], [2.743, 13.869, 11.373], [0.222, 5.751, 11.496], [4.095, 5.769, 11.508], [4.098, 1.894, 11.554], [0.249, 1.916, 11.607], [4.786, 14.758, 12.126], [4.166, 8.612, 12.209], [0.165, 12.231, 12.291], [0.292, 8.593, 12.229], [2.186, 10.328, 12.832], [6.083, 10.316, 12.866], [4.076, 3.958, 13.212], [0.283, 3.969, 13.223], [2.181, 6.735, 13.221], [6.03, 6.728, 13.233], [2.208, 1.405, 13.316], [6.059, 1.488, 13.373], [2.141, 13.412, 13.872], [6.172, 13.368, 14.004], [4.135, 11.486, 14.41], [0.286, 15.236, 14.5], [0.302, 11.392, 14.594], [4.144, 15.211, 14.595], [4.118, 8.73, 14.821], [0.267, 8.726, 14.841], [4.117, 5.994, 15.138], [0.267, 5.996, 15.142], [0.291, 2.129, 15.258], [4.12, 2.131, 15.261], [6.053, 4.007, 15.765], [2.2, 4.008, 15.779], [6.044, 10.773, 16.325], [2.237, 10.766, 16.337], [4.138, 13.307, 16.436], [0.303, 13.321, 16.436], [6.071, 0.446, 16.504], [2.203, 0.445, 16.505], [6.054, 7.213, 16.868], [2.2, 7.219, 16.864], [4.13, 5.23, 17.48], [0.275, 5.23, 17.482], [4.134, 9.068, 17.532], [0.278, 9.074, 17.535], [4.132, 2.537, 17.934], [0.28, 2.538, 17.933], [4.141, 11.367, 18.334], [0.284, 11.365, 18.327], [4.138, 15.247, 18.357], [0.283, 15.252, 18.364], [6.067, 13.241, 18.965], [2.209, 13.241, 18.958], [6.058, 4.604, 19.38], [2.205, 4.605, 19.38], [4.132, 7.135, 19.446], [0.278, 7.134, 19.448], [6.063, 9.679, 19.535], [2.206, 9.679, 19.536], [6.061, 1.058, 20.042], [2.209, 1.057, 20.042], [4.136, 14.48, 20.644], [0.282, 14.479, 20.648], [4.134, 2.913, 20.64], [0.282, 2.913, 20.64], [4.134, 11.768, 21.015], [0.281, 11.767, 21.014], [4.133, 5.212, 21.386], [0.283, 5.212, 21.386], [4.137, 9.057, 21.396], [0.279, 9.057, 21.397], [6.062, 7.077, 22.026], [2.208, 7.082, 22.024], [6.061, 13.854, 22.502], [2.208, 13.855, 22.502], [4.135, 0.986, 22.607], [0.279, 0.986, 22.607], [6.062, 3.529, 22.651], [2.208, 3.528, 22.652]]}, "structure_relaxed_in_r2scan": {"lattice_angstrom": [[7.707, 0.0, 0.0], [0.0, 15.415, 0.0], [-3.569, -1.018, 40.357]], "species": ["Hf", "Hf", "Si", "Si", "Si", "Si", "Hf", "Hf", "Si", "Si", "Si", "Si", "Hf", "Hf", "Hf", "Hf", "Hf", "Hf", "Hf", "Hf", "Hf", "Hf", "P", "P", "P", "P", "P", "P", "P", "P", "Ga", "Ga", "Ga", "Ga", "Ga", "Ga", "Ga", "Ga", "P", "P", "P", "P", "P", "P", "P", "P", "Ga", "Ga", "Ga", "Ga", "Ga", "Ga", "Ga", "Ga", "P", "P", "P", "P", "P", "P", "P", "P", "Ga", "Ga", "Ga", "Ga", "Ga", "Ga", "Ga", "Ga", "P", "P", "P", "P", "P", "P", "P", "P", "Ga", "Ga", "Ga", "Ga", "Ga", "Ga", "Ga", "Ga", "P", "P", "P", "P", "P", "P", "P", "P", "Ga", "Ga", "Ga", "Ga", "Ga", "Ga", "Ga", "Ga", "P", "P", "P", "P", "P", "P", "P", "P", "Ga", "Ga", "Ga", "Ga", "Ga", "Ga", "Ga", "Ga", "P", "P", "P", "P", "P", "P", "P", "P", "Ga", "Ga", "Ga", "Ga", "Ga", "Ga", "Ga", "Ga", "P", "P", "P", "P", "P", "P", "P", "P", "Ga", "Ga", "Ga", "Ga", "Ga", "Ga", "Ga", "Ga", "P", "P", "P", "P", "P", "P", "P", "P", "Ga", "Ga", "Ga", "Ga", "Ga", "Ga", "Ga", "Hf", "P", "P", "P", "P", "P", "Ga", "P", "P", "P", "Hf", "Hf", "Hf", "Hf", "Hf", "Hf", "Hf", "Hf", "Hf", "Hf", "Si", "Si", "Si", "Si", "Hf", "Hf", "Si", "Si", "Si", "Si", "Hf", "Hf", "Hf", "Hf", "Hf", "Hf", "Hf", "Hf", "Hf", "Hf", "Si", "Si", "Si", "Si", "Hf", "Hf", "Si", "Si", "Si", "Si", "Hf", "Hf", "Hf", "Hf", "Hf", "Hf", "Hf", "Hf", "Hf", "Hf", "Si", "Si", "Si", "Si", "Hf", "Hf", "Si", "Si", "Si", "Si", "Hf", "Hf", "Hf", "Hf", "Hf", "Hf", "Hf", "Hf"], "cartesian_positions_angstrom": [[1.927, 11.305, -17.259], [5.78, 11.299, -17.257], [3.856, 13.158, -16.65], [-0.002, 13.158, -16.647], [0.008, 9.346, -16.595], [3.843, 9.346, -16.596], [3.855, 6.649, -16.287], [-0.005, 6.647, -16.286], [3.853, 15.441, -15.888], [0.0, 15.441, -15.888], [3.852, 3.954, -15.879], [-0.002, 3.954, -15.88], [5.779, 1.904, -15.041], [1.925, 1.926, -15.065], [5.78, 8.681, -14.793], [1.927, 13.783, -14.746], [5.778, 13.792, -14.744], [1.926, 8.689, -14.738], [3.862, 11.27, -14.712], [-0.008, 11.269, -14.711], [5.78, 5.158, -14.254], [1.925, 5.117, -14.236], [3.889, 7.036, -13.689], [7.672, 7.037, -13.689], [3.891, 3.255, -13.65], [7.668, 3.254, -13.649], [1.927, 11.35, -13.04], [5.78, 11.409, -13.023], [1.927, 0.184, -12.956], [5.781, 0.172, -12.934], [3.846, 0.079, -11.648], [0.008, 0.079, -11.648], [0.008, 11.537, -11.535], [3.846, 11.537, -11.536], [3.173, 7.667, -11.493], [0.68, 7.666, -11.492], [0.66, 3.845, -11.408], [3.192, 3.846, -11.407], [3.849, 13.522, -10.284], [0.005, 13.522, -10.284], [3.852, 9.582, -10.252], [0.002, 9.582, -10.252], [3.818, 1.934, -10.168], [0.036, 1.934, -10.168], [0.024, 5.776, -10.216], [3.83, 5.777, -10.217], [5.781, 1.987, -8.875], [1.927, 13.475, -8.899], [5.781, 13.487, -8.907], [5.781, 9.601, -8.884], [5.781, 5.79, -8.888], [1.927, 9.654, -8.857], [1.927, 1.873, -8.78], [1.927, 5.751, -8.794], [5.781, 0.011, -7.535], [5.78, 11.556, -7.532], [5.781, 3.882, -7.488], [1.927, 11.569, -7.501], [5.78, 7.702, -7.499], [1.927, 15.36, -7.468], [1.927, 7.717, -7.488], [1.927, 3.827, -7.449], [3.862, 11.562, -6.144], [3.87, -0.007, -6.139], [3.86, 3.855, -6.122], [3.854, 7.709, -6.132], [-0.008, 11.562, -6.144], [-0.016, -0.007, -6.139], [-0.006, 3.855, -6.122], [0.0, 7.709, -6.132], [3.854, 13.488, -4.769], [3.854, 1.927, -4.769], [3.854, 5.781, -4.769], [3.854, 9.634, -4.769], [0.0, 13.488, -4.769], [0.0, 1.927, -4.769], [0.0, 5.781, -4.769], [0.0, 9.634, -4.769], [5.781, 9.634, -3.406], [5.781, 13.488, -3.406], [5.781, 1.927, -3.406], [5.781, 5.781, -3.406], [1.927, 9.634, -3.406], [1.927, 13.488, -3.406], [1.927, 1.927, -3.406], [1.927, 5.781, -3.406], [5.781, 11.561, -2.044], [5.781, 0.0, -2.044], [5.781, 3.854, -2.044], [5.781, 7.708, -2.044], [1.927, 11.561, -2.044], [1.927, 0.0, -2.044], [1.927, 3.854, -2.044], [1.927, 7.708, -2.044], [0.0, 7.708, -0.681], [0.0, 11.561, -0.681], [0.0, 0.0, -0.681], [0.0, 3.854, -0.681], [3.854, 7.708, -0.681], [3.854, 11.561, -0.681], [3.854, 0.0, -0.681], [3.854, 3.854, -0.681], [0.0, 9.634, 0.681], [0.0, 13.488, 0.681], [0.0, 1.927, 0.681], [0.0, 5.781, 0.681], [3.854, 9.634, 0.681], [3.854, 13.488, 0.681], [3.854, 1.927, 0.681], [3.854, 5.781, 0.681], [1.927, 5.781, 2.044], [1.927, 9.634, 2.044], [1.927, 13.488, 2.044], [1.927, 1.927, 2.044], [5.781, 5.781, 2.044], [5.781, 9.634, 2.044], [5.781, 13.488, 2.044], [5.781, 1.927, 2.044], [1.927, 7.708, 3.406], [1.927, 11.561, 3.406], [1.927, 0.0, 3.406], [1.927, 3.854, 3.406], [5.781, 7.708, 3.406], [5.781, 11.561, 3.406], [5.781, 0.0, 3.406], [5.781, 3.854, 3.406], [3.854, 3.854, 4.769], [3.854, 7.708, 4.769], [3.854, 11.561, 4.769], [3.854, 0.0, 4.769], [7.708, 3.854, 4.769], [7.708, 7.708, 4.769], [7.708, 11.561, 4.769], [7.708, 0.0, 4.769], [3.897, 5.78, 6.124], [3.847, 9.644, 6.125], [3.835, 13.501, 6.133], [3.884, 1.899, 6.171], [7.756, 5.782, 6.121], [7.661, 9.649, 6.134], [7.654, 13.482, 6.156], [7.693, 1.933, 6.106], [1.898, 9.698, 7.44], [5.838, 5.762, 7.464], [1.98, 5.774, 7.475], [1.894, 1.892, 7.46], [1.909, 13.537, 7.489], [5.745, 9.747, 7.531], [5.84, 1.812, 7.564], [5.708, 13.508, 7.571], [5.819, 7.743, 8.782], [1.964, 7.756, 8.782], [5.898, 3.827, 8.823], [1.876, 11.568, 8.82], [2.033, 3.837, 8.818], [1.654, 0.037, 8.882], [5.565, 11.588, 9.03], [5.959, 15.339, 9.068], [3.746, 0.181, 9.834], [7.632, 12.317, 9.882], [3.895, 7.612, 10.09], [0.04, 7.588, 10.088], [3.982, 3.836, 10.148], [0.126, 3.75, 10.16], [3.547, 11.602, 10.569], [0.163, 14.804, 11.228], [2.732, 13.868, 11.359], [0.214, 5.745, 11.475], [4.076, 5.787, 11.504], [4.133, 1.932, 11.551], [0.259, 1.929, 11.621], [4.762, 14.694, 12.182], [4.158, 8.585, 12.236], [0.164, 12.229, 12.326], [0.288, 8.561, 12.245], [2.173, 10.293, 12.796], [6.088, 10.299, 12.861], [4.08, 3.963, 13.226], [0.286, 3.973, 13.22], [2.176, 6.713, 13.214], [6.016, 6.711, 13.214], [2.246, 1.386, 13.295], [6.049, 1.472, 13.36], [2.171, 13.412, 13.86], [6.161, 13.361, 14.045], [4.14, 11.483, 14.407], [0.294, 15.225, 14.508], [0.307, 11.393, 14.578], [4.151, 15.209, 14.617], [4.117, 8.728, 14.824], [0.274, 8.714, 14.84], [4.114, 6.003, 15.137], [0.262, 5.997, 15.141], [0.297, 2.112, 15.238], [4.12, 2.119, 15.247], [6.052, 4.008, 15.759], [2.202, 4.013, 15.772], [6.041, 10.771, 16.333], [2.242, 10.763, 16.334], [4.127, 13.302, 16.446], [0.317, 13.322, 16.429], [6.076, 0.438, 16.507], [2.207, 0.437, 16.497], [6.056, 7.196, 16.862], [2.204, 7.198, 16.866], [4.132, 5.22, 17.488], [0.276, 5.219, 17.489], [4.138, 9.061, 17.529], [0.28, 9.068, 17.533], [4.129, 2.538, 17.934], [0.287, 2.536, 17.927], [4.141, 11.358, 18.332], [0.287, 11.362, 18.325], [4.139, 15.246, 18.363], [0.29, 15.241, 18.368], [6.064, 13.254, 18.97], [2.22, 13.25, 18.967], [6.064, 4.587, 19.396], [2.207, 4.592, 19.395], [4.139, 7.132, 19.449], [0.276, 7.131, 19.45], [6.064, 9.666, 19.529], [2.212, 9.661, 19.533], [6.064, 1.047, 20.04], [2.215, 1.045, 20.049], [4.141, 14.473, 20.656], [0.283, 14.472, 20.654], [4.137, 2.907, 20.645], [0.282, 2.906, 20.643], [4.142, 11.759, 21.015], [0.284, 11.759, 21.009], [4.134, 5.214, 21.396], [0.284, 5.214, 21.394], [4.14, 9.054, 21.409], [0.28, 9.054, 21.411], [6.063, 7.079, 22.059], [2.21, 7.085, 22.054], [6.066, 13.846, 22.516], [2.211, 13.845, 22.516], [4.14, 0.986, 22.61], [0.283, 0.986, 22.608], [6.064, 3.523, 22.673], [2.21, 3.521, 22.662]]}}, {"contact_face": "(100)", "contact_strains_percent": [-1.6, -5.8], "area_angstrom2": 118.8, "formula": "Ga72Hf56P83Si30", "electron_barrier_eV": 1.16, "hole_barrier_eV": 1.07, "interface_energy_J_per_m2": 0.38, "rough_electron_barriers_at_the_semiconductors_upper_and_lower_faces_from_the_field_in_its_middle_eV": [1.23, 1.09], "k_mesh": [4, 2, 1], "largest_force_eV_per_angstrom": 0.112, "relaxation_settled": true, "thickest_mixed_layer_angstrom": 1.5, "contact_atoms": 86, "contact_atoms_over_3.6_angstrom_from_the_semiconductors": 46, "structure_from_the_learned_potential": {"lattice_angstrom": [[7.707, 0.0, 0.0], [0.0, 15.415, 0.0], [-3.409, -5.496, 38.756]], "species": ["Si", "Si", "Si", "Si", "Si", "Hf", "Hf", "Hf", "Hf", "Hf", "Si", "Si", "Si", "Si", "Si", "Hf", "Hf", "Hf", "Hf", "Hf", "Hf", "Hf", "Hf", "Hf", "Hf", "P", "P", "P", "P", "P", "P", "P", "P", "P", "P", "Ga", "Ga", "Ga", "Ga", "Ga", "Ga", "Ga", "Ga", "P", "P", "P", "P", "P", "P", "P", "P", "Ga", "Ga", "Ga", "Ga", "Ga", "Ga", "Ga", "Ga", "P", "P", "P", "P", "P", "P", "P", "P", "Ga", "Ga", "Ga", "Ga", "Ga", "Ga", "Ga", "Ga", "P", "P", "P", "P", "P", "P", "P", "P", "Ga", "Ga", "Ga", "Ga", "Ga", "Ga", "Ga", "Ga", "P", "P", "P", "P", "P", "P", "P", "P", "Ga", "Ga", "Ga", "Ga", "Ga", "Ga", "Ga", "Ga", "P", "P", "P", "P", "P", "P", "P", "P", "Ga", "Ga", "Ga", "Ga", "Ga", "Ga", "Ga", "Ga", "P", "P", "P", "P", "P", "P", "P", "P", "Ga", "Ga", "Ga", "Ga", "Ga", "Ga", "Ga", "Ga", "P", "P", "P", "P", "P", "P", "P", "P", "Ga", "Ga", "Ga", "Ga", "Ga", "Ga", "Ga", "Ga", "P", "P", "P", "P", "P", "P", "P", "P", "Ga", "Ga", "Ga", "Ga", "Ga", "Ga", "Ga", "Ga", "Hf", "P", "P", "P", "P", "P", "P", "P", "Hf", "P", "P", "Hf", "Hf", "Hf", "Hf", "Hf", "Hf", "Hf", "Hf", "Hf", "Si", "Si", "Si", "Si", "Si", "Hf", "Hf", "Hf", "Hf", "Hf", "Si", "Si", "Si", "Si", "Si", "Hf", "Hf", "Hf", "Hf", "Hf", "Hf", "Hf", "Hf", "Hf", "Hf", "Si", "Si", "Si", "Si", "Si", "Hf", "Hf", "Hf", "Hf", "Hf", "Si", "Si", "Si", "Si", "Si", "Hf", "Hf", "Hf", "Hf", "Hf", "Hf", "Hf", "Hf", "Hf", "Hf"], "cartesian_positions_angstrom": [[4.669, 5.323, -17.296], [3.123, 8.411, -17.261], [6.216, 2.218, -17.274], [7.746, 14.565, -17.224], [1.585, 11.494, -17.205], [5.387, 9.572, -16.429], [0.793, 3.373, -16.466], [6.959, 6.478, -16.5], [3.89, 12.58, -16.396], [2.302, 0.296, -16.412], [3.066, 4.498, -15.786], [7.653, 10.713, -15.695], [1.523, 7.604, -15.759], [6.16, 13.73, -15.691], [4.594, 1.444, -15.727], [5.709, 3.928, -15.081], [7.227, 0.838, -14.991], [1.082, 13.182, -14.944], [2.599, 10.038, -14.95], [4.152, 6.981, -15.011], [1.138, 5.486, -14.268], [4.187, 14.726, -14.202], [7.272, 8.539, -14.212], [2.651, 2.401, -14.207], [5.75, 11.632, -14.004], [0.188, 3.129, -13.824], [4.829, 9.207, -13.737], [6.378, 6.156, -13.913], [3.276, 12.338, -13.716], [1.766, 0.028, -13.553], [3.628, 4.769, -13.592], [0.55, 10.94, -13.474], [5.145, 1.739, -13.557], [6.602, 14.122, -13.433], [1.969, 7.815, -13.331], [3.707, 7.928, -11.714], [0.18, 15.276, -11.687], [7.558, 7.724, -11.63], [4.0, 15.379, -11.589], [4.338, 11.677, -11.496], [0.677, 3.736, -11.47], [7.113, 11.51, -11.396], [3.157, 3.895, -11.318], [3.836, 5.923, -10.331], [0.003, 5.744, -10.322], [3.8, 9.74, -10.237], [7.64, 9.601, -10.137], [0.025, 1.81, -10.311], [0.071, 13.441, -10.212], [3.878, 1.916, -10.231], [3.891, 13.516, -10.118], [5.769, 5.776, -8.939], [1.883, 9.677, -8.83], [1.914, 5.851, -8.899], [5.717, 9.606, -8.806], [5.813, 1.921, -8.887], [1.938, 1.859, -8.862], [5.838, 13.525, -8.808], [1.96, 13.441, -8.794], [1.928, 3.862, -7.563], [5.748, 7.667, -7.498], [5.789, 3.862, -7.544], [1.904, 7.73, -7.494], [5.782, 11.564, -7.484], [1.929, 11.551, -7.432], [5.814, 0.027, -7.475], [1.94, 15.391, -7.472], [3.871, 11.565, -6.107], [3.872, 0.002, -6.121], [3.85, 3.853, -6.157], [3.833, 7.7, -6.124], [-0.012, 11.558, -6.107], [0.02, 0.004, -6.109], [0.011, 3.861, -6.154], [-0.022, 7.71, -6.13], [3.854, 13.488, -4.769], [3.854, 1.927, -4.769], [3.854, 5.781, -4.769], [3.854, 9.634, -4.769], [0.0, 13.488, -4.769], [0.0, 1.927, -4.769], [0.0, 5.781, -4.769], [0.0, 9.634, -4.769], [5.781, 9.634, -3.406], [5.781, 13.488, -3.406], [5.781, 1.927, -3.406], [5.781, 5.781, -3.406], [1.927, 9.634, -3.406], [1.927, 13.488, -3.406], [1.927, 1.927, -3.406], [1.927, 5.781, -3.406], [5.781, 11.561, -2.044], [5.781, 0.0, -2.044], [5.781, 3.854, -2.044], [5.781, 7.708, -2.044], [1.927, 11.561, -2.044], [1.927, 0.0, -2.044], [1.927, 3.854, -2.044], [1.927, 7.708, -2.044], [0.0, 7.708, -0.681], [0.0, 11.561, -0.681], [0.0, 0.0, -0.681], [0.0, 3.854, -0.681], [3.854, 7.708, -0.681], [3.854, 11.561, -0.681], [3.854, 0.0, -0.681], [3.854, 3.854, -0.681], [0.0, 9.634, 0.681], [0.0, 13.488, 0.681], [0.0, 1.927, 0.681], [0.0, 5.781, 0.681], [3.854, 9.634, 0.681], [3.854, 13.488, 0.681], [3.854, 1.927, 0.681], [3.854, 5.781, 0.681], [1.927, 5.781, 2.044], [1.927, 9.634, 2.044], [1.927, 13.488, 2.044], [1.927, 1.927, 2.044], [5.781, 5.781, 2.044], [5.781, 9.634, 2.044], [5.781, 13.488, 2.044], [5.781, 1.927, 2.044], [1.927, 7.708, 3.406], [1.927, 11.561, 3.406], [1.927, 0.0, 3.406], [1.927, 3.854, 3.406], [5.781, 7.708, 3.406], [5.781, 11.561, 3.406], [5.781, 0.0, 3.406], [5.781, 3.854, 3.406], [3.854, 3.854, 4.769], [3.854, 7.708, 4.769], [3.854, 11.561, 4.769], [3.854, 0.0, 4.769], [7.708, 3.854, 4.769], [7.708, 7.708, 4.769], [7.708, 11.561, 4.769], [7.708, 0.0, 4.769], [3.867, 5.786, 6.135], [3.884, 9.62, 6.197], [3.84, 13.461, 6.13], [3.886, 1.95, 6.075], [7.678, 5.782, 6.133], [7.684, 9.64, 6.188], [7.684, 13.463, 6.099], [7.688, 1.948, 6.126], [1.967, 1.984, 7.381], [1.877, 13.345, 7.453], [1.918, 5.755, 7.445], [5.784, 13.435, 7.475], [5.752, 2.015, 7.495], [1.925, 9.596, 7.532], [5.775, 5.799, 7.543], [5.791, 9.655, 7.66], [2.045, 15.4, 8.535], [5.901, 0.025, 8.736], [1.908, 3.828, 8.826], [1.936, 7.639, 8.875], [1.942, 11.493, 8.926], [5.658, 3.878, 8.954], [5.862, 7.681, 9.062], [5.704, 11.645, 9.044], [3.889, 14.785, 9.836], [7.678, 4.238, 10.073], [3.828, 7.214, 10.222], [3.697, 4.627, 10.211], [0.029, 11.802, 10.233], [0.16, 6.912, 10.241], [3.694, 12.167, 10.418], [1.512, 0.37, 10.709], [6.47, 0.219, 11.17], [0.711, 13.696, 11.416], [3.828, 8.917, 12.11], [6.942, 2.611, 12.163], [5.37, 5.777, 12.266], [7.37, 10.55, 12.419], [2.622, 4.313, 12.478], [1.073, 7.48, 12.547], [3.149, 14.195, 12.558], [4.279, 1.181, 12.602], [5.714, 13.72, 12.727], [0.163, 5.074, 12.782], [4.874, 11.233, 12.824], [1.704, 1.954, 12.874], [6.33, 8.166, 12.893], [4.838, 3.531, 13.708], [3.289, 6.62, 13.706], [1.74, 9.668, 13.797], [0.181, 12.785, 13.831], [6.324, 0.47, 14.13], [2.805, 12.15, 14.276], [1.272, 15.215, 14.345], [4.382, 9.102, 14.405], [7.462, 2.932, 14.448], [5.944, 6.015, 14.448], [2.043, 4.056, 15.158], [6.646, 10.236, 15.156], [0.498, 7.142, 15.166], [3.562, 0.971, 15.194], [5.091, 13.294, 15.232], [4.317, 5.211, 15.97], [2.785, 8.284, 15.97], [1.252, 11.37, 15.976], [7.446, 14.417, 16.064], [5.846, 2.195, 16.072], [0.787, 1.502, 16.428], [2.337, 13.82, 16.42], [6.954, 4.617, 16.438], [5.399, 7.686, 16.408], [3.858, 10.762, 16.4], [3.848, 3.08, 17.531], [5.421, 15.392, 17.494], [2.323, 6.145, 17.5], [0.793, 9.217, 17.491], [6.969, 12.273, 17.525], [1.253, 3.689, 17.882], [2.809, 0.59, 17.878], [7.418, 6.78, 17.888], [5.886, 9.834, 17.881], [4.354, 12.913, 17.886], [5.09, 5.617, 18.748], [6.637, 2.541, 18.749], [3.557, 8.683, 18.742], [2.033, 11.733, 18.741], [0.491, 14.834, 18.742], [2.757, 4.452, 19.612], [4.313, 1.361, 19.594], [1.229, 7.52, 19.612], [7.41, 10.571, 19.618], [5.863, 13.674, 19.599], [1.704, 1.987, 19.978], [3.261, 14.298, 19.98], [0.154, 5.071, 19.995], [6.329, 8.138, 20.012], [4.808, 11.209, 19.99], [4.789, 3.544, 21.052], [6.349, 0.444, 21.017], [3.266, 6.612, 21.05], [1.718, 9.665, 21.088], [0.189, 12.755, 21.025]]}, "structure_relaxed_in_r2scan": {"lattice_angstrom": [[7.707, 0.0, 0.0], [0.0, 15.415, 0.0], [-3.372, -5.46, 38.766]], "species": ["Si", "Si", "Si", "Si", "Si", "Hf", "Hf", "Hf", "Hf", "Hf", "Si", "Si", "Si", "Si", "Si", "Hf", "Hf", "Hf", "Hf", "Hf", "Hf", "Hf", "Hf", "Hf", "Hf", "P", "P", "P", "P", "P", "P", "P", "P", "P", "P", "Ga", "Ga", "Ga", "Ga", "Ga", "Ga", "Ga", "Ga", "P", "P", "P", "P", "P", "P", "P", "P", "Ga", "Ga", "Ga", "Ga", "Ga", "Ga", "Ga", "Ga", "P", "P", "P", "P", "P", "P", "P", "P", "Ga", "Ga", "Ga", "Ga", "Ga", "Ga", "Ga", "Ga", "P", "P", "P", "P", "P", "P", "P", "P", "Ga", "Ga", "Ga", "Ga", "Ga", "Ga", "Ga", "Ga", "P", "P", "P", "P", "P", "P", "P", "P", "Ga", "Ga", "Ga", "Ga", "Ga", "Ga", "Ga", "Ga", "P", "P", "P", "P", "P", "P", "P", "P", "Ga", "Ga", "Ga", "Ga", "Ga", "Ga", "Ga", "Ga", "P", "P", "P", "P", "P", "P", "P", "P", "Ga", "Ga", "Ga", "Ga", "Ga", "Ga", "Ga", "Ga", "P", "P", "P", "P", "P", "P", "P", "P", "Ga", "Ga", "Ga", "Ga", "Ga", "Ga", "Ga", "Ga", "P", "P", "P", "P", "P", "P", "P", "P", "Ga", "Ga", "Ga", "Ga", "Ga", "Ga", "Ga", "Ga", "Hf", "P", "P", "P", "P", "P", "P", "P", "Hf", "P", "P", "Hf", "Hf", "Hf", "Hf", "Hf", "Hf", "Hf", "Hf", "Hf", "Si", "Si", "Si", "Si", "Si", "Hf", "Hf", "Hf", "Hf", "Hf", "Si", "Si", "Si", "Si", "Si", "Hf", "Hf", "Hf", "Hf", "Hf", "Hf", "Hf", "Hf", "Hf", "Hf", "Si", "Si", "Si", "Si", "Si", "Hf", "Hf", "Hf", "Hf", "Hf", "Si", "Si", "Si", "Si", "Si", "Hf", "Hf", "Hf", "Hf", "Hf", "Hf", "Hf", "Hf", "Hf", "Hf"], "cartesian_positions_angstrom": [[4.645, 5.286, -17.315], [3.092, 8.39, -17.274], [6.182, 2.205, -17.287], [7.725, 14.547, -17.236], [1.555, 11.471, -17.205], [5.384, 9.54, -16.44], [0.783, 3.348, -16.485], [6.96, 6.426, -16.52], [3.866, 12.578, -16.388], [2.295, 0.273, -16.413], [3.039, 4.47, -15.801], [7.615, 10.663, -15.687], [1.496, 7.572, -15.777], [6.126, 13.713, -15.71], [4.562, 1.42, -15.736], [5.715, 3.908, -15.049], [7.237, 0.838, -14.989], [1.101, 13.178, -14.916], [2.622, 10.046, -14.925], [4.187, 6.965, -15.063], [1.123, 5.459, -14.309], [4.196, 14.735, -14.189], [7.273, 8.503, -14.206], [2.635, 2.401, -14.232], [5.757, 11.63, -14.04], [0.192, 3.111, -13.815], [4.831, 9.185, -13.724], [6.372, 6.125, -13.907], [3.294, 12.35, -13.665], [1.775, 0.033, -13.574], [3.606, 4.804, -13.616], [0.553, 10.9, -13.464], [5.146, 1.741, -13.56], [6.651, 14.102, -13.476], [2.013, 7.803, -13.446], [3.751, 7.915, -11.759], [0.219, 15.293, -11.708], [7.473, 7.863, -11.596], [4.002, 15.326, -11.577], [4.333, 11.657, -11.51], [0.681, 3.753, -11.496], [7.082, 11.548, -11.413], [3.188, 3.895, -11.348], [3.859, 5.921, -10.332], [0.03, 5.805, -10.368], [3.793, 9.723, -10.243], [7.634, 9.679, -10.086], [0.023, 1.828, -10.317], [0.062, 13.46, -10.206], [3.866, 1.896, -10.257], [3.893, 13.479, -10.095], [5.803, 5.777, -8.966], [1.894, 9.698, -8.825], [1.917, 5.871, -8.919], [5.7, 9.617, -8.791], [5.804, 1.928, -8.915], [1.936, 1.861, -8.876], [5.838, 13.537, -8.794], [1.954, 13.432, -8.794], [1.931, 3.871, -7.575], [5.757, 7.663, -7.503], [5.793, 3.865, -7.558], [1.908, 7.738, -7.498], [5.777, 11.574, -7.47], [1.929, 11.558, -7.417], [5.809, 0.046, -7.473], [1.939, 15.393, -7.477], [3.868, 11.569, -6.104], [3.869, 0.002, -6.126], [3.85, 3.854, -6.172], [3.837, 7.698, -6.133], [-0.016, 11.554, -6.108], [0.018, 0.004, -6.116], [0.015, 3.861, -6.167], [-0.019, 7.709, -6.136], [3.854, 13.488, -4.769], [3.854, 1.927, -4.769], [3.854, 5.781, -4.769], [3.854, 9.634, -4.769], [0.0, 13.488, -4.769], [0.0, 1.927, -4.769], [0.0, 5.781, -4.769], [0.0, 9.634, -4.769], [5.781, 9.634, -3.406], [5.781, 13.488, -3.406], [5.781, 1.927, -3.406], [5.781, 5.781, -3.406], [1.927, 9.634, -3.406], [1.927, 13.488, -3.406], [1.927, 1.927, -3.406], [1.927, 5.781, -3.406], [5.781, 11.561, -2.044], [5.781, 0.0, -2.044], [5.781, 3.854, -2.044], [5.781, 7.708, -2.044], [1.927, 11.561, -2.044], [1.927, 0.0, -2.044], [1.927, 3.854, -2.044], [1.927, 7.708, -2.044], [0.0, 7.708, -0.681], [0.0, 11.561, -0.681], [0.0, 0.0, -0.681], [0.0, 3.854, -0.681], [3.854, 7.708, -0.681], [3.854, 11.561, -0.681], [3.854, 0.0, -0.681], [3.854, 3.854, -0.681], [0.0, 9.634, 0.681], [0.0, 13.488, 0.681], [0.0, 1.927, 0.681], [0.0, 5.781, 0.681], [3.854, 9.634, 0.681], [3.854, 13.488, 0.681], [3.854, 1.927, 0.681], [3.854, 5.781, 0.681], [1.927, 5.781, 2.044], [1.927, 9.634, 2.044], [1.927, 13.488, 2.044], [1.927, 1.927, 2.044], [5.781, 5.781, 2.044], [5.781, 9.634, 2.044], [5.781, 13.488, 2.044], [5.781, 1.927, 2.044], [1.927, 7.708, 3.406], [1.927, 11.561, 3.406], [1.927, 0.0, 3.406], [1.927, 3.854, 3.406], [5.781, 7.708, 3.406], [5.781, 11.561, 3.406], [5.781, 0.0, 3.406], [5.781, 3.854, 3.406], [3.854, 3.854, 4.769], [3.854, 7.708, 4.769], [3.854, 11.561, 4.769], [3.854, 0.0, 4.769], [7.708, 3.854, 4.769], [7.708, 7.708, 4.769], [7.708, 11.561, 4.769], [7.708, 0.0, 4.769], [3.857, 5.786, 6.13], [3.891, 9.613, 6.192], [3.84, 13.461, 6.129], [3.881, 1.948, 6.082], [7.668, 5.784, 6.133], [7.689, 9.638, 6.184], [7.685, 13.469, 6.096], [7.683, 1.946, 6.122], [1.953, 1.973, 7.386], [1.876, 13.338, 7.459], [1.905, 5.753, 7.45], [5.785, 13.425, 7.479], [5.75, 2.001, 7.503], [1.932, 9.591, 7.522], [5.76, 5.803, 7.55], [5.8, 9.647, 7.668], [2.071, 15.392, 8.54], [5.902, 0.017, 8.741], [1.872, 3.813, 8.828], [1.923, 7.644, 8.878], [1.97, 11.475, 8.919], [5.626, 3.877, 8.942], [5.865, 7.676, 9.079], [5.709, 11.634, 9.027], [3.896, 14.773, 9.852], [7.641, 4.271, 10.077], [3.819, 7.176, 10.208], [3.654, 4.636, 10.192], [0.041, 11.808, 10.21], [0.164, 6.91, 10.281], [3.719, 12.182, 10.407], [1.498, 0.354, 10.705], [6.46, 0.198, 11.178], [0.698, 13.683, 11.401], [3.798, 8.912, 12.128], [6.922, 2.576, 12.149], [5.359, 5.754, 12.308], [7.356, 10.566, 12.427], [2.626, 4.353, 12.444], [1.056, 7.482, 12.533], [3.166, 14.222, 12.585], [4.267, 1.199, 12.595], [5.716, 13.706, 12.714], [0.17, 5.07, 12.801], [4.868, 11.23, 12.826], [1.724, 1.99, 12.883], [6.311, 8.172, 12.906], [4.795, 3.523, 13.73], [3.257, 6.624, 13.743], [1.726, 9.687, 13.782], [0.18, 12.785, 13.839], [6.285, 0.46, 14.103], [2.814, 12.161, 14.296], [1.259, 15.233, 14.328], [4.396, 9.122, 14.416], [7.462, 2.94, 14.429], [5.963, 6.02, 14.46], [2.029, 4.074, 15.16], [6.661, 10.232, 15.176], [0.493, 7.168, 15.158], [3.546, 0.97, 15.194], [5.097, 13.292, 15.22], [4.335, 5.218, 15.997], [2.789, 8.301, 15.986], [1.27, 11.383, 15.993], [7.442, 14.438, 16.061], [5.862, 2.175, 16.078], [0.781, 1.509, 16.413], [2.329, 13.835, 16.406], [6.957, 4.614, 16.426], [5.398, 7.689, 16.4], [3.856, 10.763, 16.407], [3.859, 3.086, 17.501], [5.413, 15.394, 17.496], [2.334, 6.15, 17.484], [0.805, 9.229, 17.495], [6.971, 12.287, 17.502], [1.253, 3.689, 17.895], [2.799, 0.598, 17.882], [7.419, 6.775, 17.894], [5.886, 9.835, 17.892], [4.346, 12.914, 17.887], [5.105, 5.613, 18.752], [6.644, 2.542, 18.752], [3.566, 8.685, 18.751], [2.029, 11.757, 18.743], [0.486, 14.853, 18.738], [2.777, 4.461, 19.603], [4.326, 1.375, 19.589], [1.247, 7.527, 19.614], [7.414, 10.586, 19.617], [5.871, 13.688, 19.594], [1.709, 1.992, 20.007], [3.254, 14.304, 19.974], [0.159, 5.075, 20.026], [6.336, 8.134, 20.034], [4.8, 11.214, 19.999], [4.805, 3.556, 21.069], [6.364, 0.456, 21.039], [3.276, 6.618, 21.082], [1.73, 9.68, 21.093], [0.194, 12.768, 21.032]]}}], "notes_on_the_results": {"notes": ["in cells 1 and 2 the two interfaces together are rich in the semiconductor's anions, as the search could choose among a face's endings and add atoms; a real contact with fewer to draw on could have another barrier", "in 1 of its 2 cells the two crystals have mixed, so the interface isn't abrupt: the barrier there is that of the mixed layer found, and not of the contact's own crystal and face, and the interface energy includes the heat of that reaction, as far as this thin cell and short search let it go", "the search could add or remove atoms at the chemical potentials given, as if from a reservoir, and the interface energy includes what that gained; had the two crystals been their only source, with pure elements left over, the same cells would give 1.27 J/m², or less if those elements reacted in turn"]}, "run_times": ["structure search with the learned potential PET-MAD, 2 runs (241 to 243 atoms): 1,984 to 2,923 s each on 16 vCPUs (AMD EPYC).", "r²SCAN relaxation in our DFT code, 2 runs (241 to 243 atoms): 269 to 342 s each on 60 vCPUs (Intel Xeon).", "r²SCAN single point in our DFT code (243 atoms): 803 s on 60 vCPUs (AMD EPYC).", "r²SCAN single point in our DFT code (241 atoms): 260 s on 60 vCPUs (AMD EPYC)."]}